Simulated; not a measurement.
{"material": "amorphous SiO₂/largely crystalline HfO₂ with an oxide layer of 50% B and 50% Sc, at 10.9×10¹⁴ cations/cm²", "family": "thinner and thicker dipole layers between amorphous silica and largely crystalline hafnia", "design": {"dopant": "Sc", "codopant": "B", "share": 50, "cations": 12}, "added_cations_1e14_per_cm2": {"B": 5.44, "Sc": 5.44}, "method": "Learned potentials made this structure. NEP89 quenched the two films, and PET-MAD relaxed them, and then, with every mass set to 25 u, melted the middle of the stack at 5000 K, held it at 3200 K for 4.5 ps, cooled it to 1400 K in 9 ps and then to 100 K, and relaxed it. r²SCAN at 500 eV (PAW, Γ point, dipole correction) then relaxed it for up to 12 steps, towards 0.12 eV/Å. Atoms tagged 0 stayed where the potentials put them, and those tagged 2 moved as one body. The undoped stacks' and crystalline oxides' values were calculated beforehand in the DFT code, with the same PAW files. A threshold shift is the vacuum step of a blank, which is the same stack with a layer of HfO₂, less this stack's. The blank's layer has as many cations as this one. What HSE06 adds to the blank is taken from a blank with eight. No cell was tested for whether bonds still join the silica to the hafnia.", "check_against_measurements": "At this dose the method failed its check. With La, Al and Y, mean shifts from the blank were 0.37 V off, where predicting no shift gives 0.29, though the three came out in the measured order. From the stack with no layer, which wasn't the check's zero, they were 0.20 V off. The measured values were interpolated or scaled from other doses, and the other elements and quantities are unchecked at this one. No measured shift was compared for B. Measured with Sc alone, in other stacks: −0.05 V for a whole film of its oxide, with fixed charge taken out (Adachi et al., ECS Transactions 11(4), 157, 2007).", "limits": "There is no silicon channel, gate metal or fixed charge, and the layer was put at the interface by hand. The potentials have no explicit long-range electrostatics. PET-MAD's energies favour large dipoles more than r²SCAN's do, so it probably exaggerates differences between layers. The slab's free faces can set its gap. The melt's height is fixed by an assumed volume for each oxide, which the added thickness mostly repeats.", "note": "This is one small glass. Its step scatters from glass to glass by 0.6 to 1.2 V, depending on the layer, so only the mean of many is a prediction. A state's shares are as the DFT code divides it among the atoms, and another division would give other shares.", "zero_of_the_shifts": "The blank only adds HfO₂ to HfO₂, which should shift nothing, yet its vacuum step lies 0.41 ± 0.05 V from that of the stack with no layer, for an unknown cause. So the zero of these shifts is unsure by about that much, and those from the blank were mostly more negative than the measured ones. This layer's mean shift is negative from the blank and positive from the stack with no layer, so the calculation doesn't show which way it moves a threshold.", "threshold_shift_of_all_cells_V": {"mean": -0.246, "standard_error": 0.081, "cells": 127, "mean_from_the_stack_with_no_layer": 0.161}, "r2SCAN": {"vacuum_step_hafnia_less_silica_eV": -1.412, "slab_gap_eV": 4.142, "highest_filled_state_shares": {"O": 0.93, "Si": 0.0, "Hf": 0.03, "B": 0.01, "Sc": 0.02}, "lowest_empty_state_shares": {"O": 0.4, "Si": 0.0, "Hf": 0.56, "B": 0.0, "Sc": 0.04}, "threshold_shift_V": 0.668, "largest_force_left_eV_per_angstrom": 0.086, "dopants": {"B": {"effective_coordination_number": 2.96, "oxygen_bond_angstrom": 1.37, "share_of_its_oxygens_on_Si": 0.17, "share_of_its_oxygens_on_Hf": 0.72}, "Sc": {"effective_coordination_number": 4.49, "oxygen_bond_angstrom": 2.048, "share_of_its_oxygens_on_Si": 0.17, "share_of_its_oxygens_on_Hf": 0.83}}, "Si_O_Si_bridges": 44, "oxygens_on_one_Si": 8, "O_O_bonds": 0}, "structure_from_the_learned_potentials": {"cell_angstrom": [10.5, 10.5, 30.0], "elements": "O O O Si O Si O Si O O O Si Si O Si O Si O O Si O O O Si Si O O O Si Si O Si O Si O Si O Si O Si O O Si O Si O O O O Si O O O O O O O O O O Si O Si O Si O O O O O Si O Hf Hf O Hf O O O O O O Hf O Hf Hf O Hf O Hf O O O O O Hf Hf Hf O O Hf O Hf O O O O Hf Hf O O O Hf O O O Hf O O Hf O O O Hf O O O O O O Hf O Hf O O O Hf O O Hf O O Hf O O O B Sc O Sc O B O O Sc O O O O Sc O B O Sc O O O B B O O Sc B O", "tags": "111010011010001111101001000000111001010101100100101101010011110010001110222112122122121111221112111212121121212122121122212221212111212212121221111111111111111111111111111111", "positions_angstrom": [[2.364, 5.698, 9.964], [7.266, 2.393, 15.045], [4.631, 0.474, 10.028], [3.048, 6.274, 8.637], [5.45, 5.836, 10.126], [3.704, 4.766, 6.172], [3.866, 1.414, 7.683], [5.868, 8.442, 11.808], [3.162, 0.828, 12.304], [5.513, 8.206, 5.558], [7.406, 4.993, 14.342], [8.765, 9.824, 6.49], [5.03, 0.634, 8.499], [2.208, 0.648, 5.734], [3.602, 10.36, 11.118], [6.838, 9.304, 12.761], [5.637, 7.188, 9.202], [0.888, 7.418, 11.344], [8.359, 1.672, 10.091], [8.962, 6.721, 6.681], [3.497, 6.86, 11.846], [8.94, 5.704, 7.961], [10.147, 10.12, 5.646], [2.04, 6.353, 11.401], [7.987, 1.631, 8.477], [7.657, 6.452, 5.711], [0.04, 3.918, 9.118], [5.44, 9.821, 7.608], [5.764, 9.775, 6.001], [8.961, 4.293, 8.758], [4.444, 9.174, 11.83], [8.362, 9.12, 13.243], [0.841, 1.397, 9.355], [3.611, 1.467, 6.082], [2.461, 5.691, 5.569], [4.82, 5.915, 11.638], [8.666, 0.412, 7.68], [8.628, 2.917, 11.129], [1.766, 6.825, 7.816], [1.06, 10.292, 9.296], [6.324, 6.992, 7.755], [8.244, 4.254, 10.222], [2.755, 3.854, 12.086], [6.371, 1.542, 8.55], [6.106, 6.777, 6.149], [9.061, 8.284, 12.033], [8.414, 3.063, 7.828], [5.112, 5.533, 5.746], [2.364, 9.856, 10.169], [1.471, 6.856, 6.207], [6.302, 8.274, 10.217], [10.338, 9.467, 9.999], [4.819, 0.511, 5.406], [1.703, 5.096, 12.364], [8.879, 8.308, 7.086], [4.308, 4.414, 11.989], [3.632, 4.993, 7.793], [3.628, 3.132, 5.76], [0.665, 9.754, 12.495], [10.233, 2.787, 11.41], [10.487, 8.735, 11.427], [5.866, 6.9, 12.453], [1.202, 9.896, 6.152], [1.726, 8.403, 5.672], [7.989, 3.498, 14.132], [1.096, 9.805, 7.756], [4.09, 7.516, 8.836], [7.354, 10.024, 5.673], [7.915, 3.03, 12.559], [2.228, 3.096, 10.754], [0.742, 2.822, 10.125], [10.402, 6.494, 5.94], [4.107, 9.344, 24.16], [9.364, 9.339, 24.172], [5.254, 0.591, 24.594], [8.514, 9.682, 20.498], [7.551, 9.445, 18.792], [0.328, 2.339, 22.776], [9.639, 8.095, 20.365], [5.58, 5.843, 22.775], [5.25, 4.093, 24.59], [5.322, 6.107, 18.541], [4.103, 5.84, 24.16], [8.11, 2.339, 22.59], [4.594, 8.846, 20.85], [1.445, 0.591, 23.058], [4.07, 4.392, 20.514], [9.186, 5.268, 18.436], [1.486, 3.894, 20.891], [7.87, 2.42, 20.39], [0.331, 9.34, 22.777], [8.105, 5.842, 22.589], [1.667, 1.025, 20.859], [9.374, 3.592, 19.684], [9.419, 0.056, 16.472], [1.44, 7.589, 23.054], [0.52, 2.246, 19.782], [9.982, 8.527, 16.461], [9.446, 0.954, 20.424], [2.814, 0.595, 24.533], [2.658, 1.202, 14.218], [0.007, 7.585, 24.588], [5.701, 5.697, 20.416], [5.25, 7.591, 24.591], [6.393, 7.753, 20.953], [6.853, 0.55, 20.889], [8.068, 0.591, 24.551], [4.055, 6.298, 16.978], [4.105, 2.34, 24.162], [4.25, 0.336, 20.437], [2.853, 5.837, 22.571], [2.46, 2.366, 15.876], [1.441, 4.089, 23.055], [2.859, 9.352, 22.573], [2.336, 2.597, 18.864], [5.585, 9.344, 22.781], [3.47, 2.308, 20.522], [0.193, 6.091, 19.502], [2.81, 4.092, 24.529], [9.362, 2.336, 24.172], [0.325, 5.838, 22.772], [5.007, 8.917, 18.887], [8.065, 7.591, 24.546], [6.695, 4.091, 23.072], [0.007, 4.088, 24.59], [7.63, 5.982, 19.287], [2.858, 2.338, 22.572], [4.933, 2.308, 19.029], [2.811, 7.593, 24.523], [9.581, 3.588, 14.666], [5.752, 0.436, 18.832], [0.008, 1.604, 17.887], [9.359, 5.837, 24.171], [3.964, 7.02, 20.676], [8.064, 4.09, 24.546], [8.114, 9.348, 22.59], [2.408, 5.684, 20.252], [0.011, 0.588, 24.593], [0.591, 8.554, 18.046], [6.7, 0.592, 23.075], [3.922, 4.39, 16.469], [5.584, 2.341, 22.782], [6.695, 7.592, 23.072], [1.269, 0.015, 16.531], [0.866, 7.815, 15.249], [3.991, 0.425, 17.425], [2.132, 7.425, 15.537], [7.952, 1.596, 16.651], [2.716, 6.253, 15.166], [6.728, 7.619, 18.239], [5.906, 7.221, 16.36], [0.196, 7.281, 20.217], [2.981, 8.139, 16.403], [1.394, 7.476, 20.889], [7.425, 6.675, 15.258], [0.702, 0.972, 14.066], [8.47, 8.313, 14.656], [2.682, 3.137, 13.529], [9.114, 0.047, 13.429], [2.169, 4.254, 15.277], [0.46, 4.607, 16.341], [0.127, 0.627, 16.97], [8.798, 3.876, 16.923], [2.348, 9.448, 17.746], [8.692, 6.971, 17.001], [6.157, 0.394, 16.691], [6.729, 3.993, 20.968], [4.834, 0.318, 16.275], [10.494, 0.129, 13.328], [7.396, 1.782, 18.569], [4.292, 0.304, 15.059], [3.672, 2.634, 17.432], [9.804, 4.016, 15.96], [2.671, 6.099, 18.366]]}, "structure_after_r2SCAN": {"cell_angstrom": [10.5, 10.5, 30.0], "elements": "O O O Si O Si O Si O O O Si Si O Si O Si O O Si O O O Si Si O O O Si Si O Si O Si O Si O Si O Si O O Si O Si O O O O Si O O O O O O O O O O Si O Si O Si O O O O O Si O Hf Hf O Hf O O O O O O Hf O Hf Hf O Hf O Hf O O O O O Hf Hf Hf O O Hf O Hf O O O O Hf Hf O O O Hf O O O Hf O O Hf O O O Hf O O O O O O Hf O Hf O O O Hf O O Hf O O Hf O O O B Sc O Sc O B O O Sc O O O O Sc O B O Sc O O O B B O O Sc B O", "tags": "111010011010001111101001000000111001010101100100101101010011110010001110222112122122121111221112111212121121212122121122212221212111212212121221111111111111111111111111111111", "positions_angstrom": [[2.38, 5.655, 9.946], [7.07, 2.062, 14.907], [4.622, 0.428, 10.014], [3.048, 6.274, 8.637], [5.388, 5.818, 10.149], [3.704, 4.766, 6.172], [3.866, 1.414, 7.683], [5.797, 8.405, 11.797], [3.076, 0.804, 12.193], [5.513, 8.206, 5.558], [7.143, 4.706, 14.305], [8.765, 9.824, 6.49], [5.03, 0.634, 8.499], [2.208, 0.648, 5.734], [3.557, 10.306, 11.055], [6.766, 9.271, 12.732], [5.626, 7.157, 9.206], [0.789, 7.324, 11.215], [8.376, 1.635, 10.069], [8.962, 6.721, 6.681], [3.4, 6.818, 11.876], [8.94, 5.704, 7.961], [10.147, 10.12, 5.646], [1.967, 6.293, 11.364], [7.987, 1.631, 8.477], [7.657, 6.452, 5.711], [0.04, 3.918, 9.118], [5.44, 9.821, 7.608], [5.764, 9.775, 6.001], [8.961, 4.293, 8.758], [4.369, 9.116, 11.79], [8.26, 8.954, 13.228], [0.796, 1.37, 9.375], [3.611, 1.467, 6.082], [2.461, 5.691, 5.569], [4.73, 5.885, 11.654], [8.666, 0.412, 7.68], [8.598, 2.877, 11.106], [1.766, 6.825, 7.816], [1.01, 10.267, 9.296], [6.324, 6.992, 7.755], [8.235, 4.231, 10.218], [2.678, 3.814, 12.107], [6.371, 1.542, 8.55], [6.106, 6.777, 6.149], [8.971, 8.171, 11.988], [8.414, 3.063, 7.828], [5.112, 5.533, 5.746], [2.326, 9.792, 10.12], [1.471, 6.856, 6.207], [6.291, 8.229, 10.232], [10.277, 9.45, 9.991], [4.819, 0.511, 5.406], [1.602, 5.041, 12.313], [8.879, 8.308, 7.086], [4.228, 4.387, 12.03], [3.632, 4.993, 7.793], [3.628, 3.132, 5.76], [0.594, 9.583, 12.499], [10.199, 2.786, 11.414], [10.394, 8.636, 11.379], [5.779, 6.868, 12.486], [1.202, 9.896, 6.152], [1.726, 8.403, 5.672], [7.773, 3.234, 14.072], [1.096, 9.805, 7.756], [4.09, 7.516, 8.836], [7.354, 10.024, 5.673], [7.796, 2.874, 12.481], [2.2, 3.065, 10.75], [0.713, 2.805, 10.131], [10.402, 6.494, 5.94], [3.79, 8.893, 24.04], [9.047, 8.888, 24.052], [4.937, 0.14, 24.474], [8.216, 9.257, 20.385], [7.291, 9.037, 18.663], [0.011, 1.888, 22.656], [9.307, 7.644, 20.273], [5.263, 5.392, 22.655], [4.933, 3.643, 24.47], [5.027, 5.73, 18.444], [3.786, 5.389, 24.04], [7.793, 1.888, 22.47], [4.303, 8.419, 20.718], [1.128, 0.14, 22.938], [3.749, 3.972, 20.358], [8.898, 4.843, 18.343], [1.18, 3.451, 20.764], [7.559, 1.998, 20.276], [0.014, 8.89, 22.657], [7.788, 5.392, 22.469], [1.341, 0.593, 20.725], [9.057, 3.193, 19.612], [9.156, -0.3, 16.393], [1.123, 7.139, 22.934], [0.202, 1.848, 19.672], [9.655, 8.18, 16.462], [9.138, 0.528, 20.305], [2.497, 0.145, 24.413], [2.554, 1.078, 14.096], [-0.31, 7.134, 24.468], [5.397, 5.261, 20.298], [4.933, 7.14, 24.471], [6.102, 7.321, 20.827], [6.533, 0.097, 20.767], [7.751, 0.14, 24.431], [3.766, 6.009, 16.907], [3.788, 1.889, 24.042], [3.897, -0.111, 20.268], [2.536, 5.386, 22.451], [2.207, 2.099, 15.811], [1.124, 3.638, 22.935], [2.542, 8.901, 22.453], [2.033, 2.129, 18.736], [5.268, 8.893, 22.661], [3.151, 1.863, 20.405], [-0.094, 5.683, 19.381], [2.494, 3.641, 24.409], [9.045, 1.886, 24.052], [0.008, 5.387, 22.652], [4.733, 8.5, 18.756], [7.748, 7.141, 24.426], [6.378, 3.641, 22.952], [-0.31, 3.637, 24.47], [7.331, 5.539, 19.182], [2.541, 1.888, 22.452], [4.652, 1.896, 18.956], [2.494, 7.142, 24.403], [9.36, 3.357, 14.631], [5.47, 0.02, 18.696], [-0.412, 1.359, 17.749], [9.042, 5.386, 24.051], [3.653, 6.607, 20.578], [7.747, 3.639, 24.426], [7.797, 8.898, 22.47], [2.1, 5.276, 20.136], [-0.306, 0.137, 24.473], [0.306, 8.26, 18.014], [6.383, 0.141, 22.955], [3.605, 4.095, 16.435], [5.267, 1.89, 22.662], [6.378, 7.141, 22.952], [1.018, -0.21, 16.574], [0.557, 7.539, 15.24], [3.756, 0.069, 17.284], [1.822, 7.146, 15.52], [7.725, 1.284, 16.56], [2.387, 5.966, 15.132], [6.48, 7.191, 18.142], [5.614, 6.89, 16.264], [-0.116, 6.863, 20.11], [2.683, 7.853, 16.372], [1.071, 7.056, 20.795], [7.107, 6.445, 15.1], [0.607, 0.834, 14.032], [8.255, 8.057, 14.586], [2.556, 3.062, 13.528], [9.048, -0.158, 13.482], [1.833, 3.988, 15.32], [0.092, 4.329, 16.451], [-0.177, 0.33, 16.906], [8.44, 3.468, 16.844], [2.072, 9.173, 17.726], [8.355, 6.62, 16.914], [5.928, 0.037, 16.566], [6.406, 3.55, 20.854], [4.611, -0.003, 16.145], [10.414, -0.054, 13.336], [7.095, 1.382, 18.464], [4.095, 0.056, 14.917], [3.422, 2.301, 17.359], [9.492, 3.702, 15.954], [2.37, 5.763, 18.278]]}, "run_times": ["melt and quench of 2 cells with the learned potential PET-MAD, 64 runs (174 atoms): 3,039 to 5,379 s each on 4 vCPUs (AMD EPYC).", "r²SCAN relaxation, 127 runs (174 atoms): 98 to 826 s each on 16 vCPUs (AMD EPYC, Intel Xeon).", "HSE06 single point, 4 runs (174 atoms): 584 to 919 s each on 16 vCPUs (AMD EPYC, Intel Xeon)."]}